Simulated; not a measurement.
{"title": "The residual resistivity of RuAl (CsCl type) with F on sites of Ru, 2.8 for each 100 of all its sites, which is 6% of its Ru sites", "composition, at.%": {"Ru": 47.2, "Al": 50.0, "F": 2.8}, "the perfect crystal": "RuAl (CsCl type), Pm-3m (221)", "series": ["The residual resistivity of RuAl (CsCl type) with F on sites of Ru", "The residual resistivity of RuAl (CsCl type) with defects, about 3 for each 100 of all the crystal's sites", "The residual resistivity of aluminides with F on sites of the other element, about 3 for each 100 of all the crystal's sites"], "method": "The Kubo–Greenwood formula, summed by our own script on the levels and velocities of plane-wave PAW DFT in VASP 6.6.1, in r²SCAN, PBEsol and LDA, all on structures that PBEsol relaxed at 520 eV on 2×2×2 k-points. Each method has one self-consistent run on each cell, on 8 other inequivalent k-points, at 400 eV, with a Gaussian smearing of 0.1 eV and the PBE PAW datasets F, Al and Ru. The runs have no spin, and no moments were tried. A periodic cell conducts perfectly by itself, so each one's conductivity, as a mean over directions, was summed with an added scattering rate η of 0.1 to 0.5 eV (a Lorentzian's half width), and fitted to 1/(ρ + aη) + cη. The result is the cells' mean ρ, and the extrapolation is our own. The atoms are at rest, so it leaves out phonons, as well as grain boundaries, surfaces, spin–orbit coupling and localisation beyond the cell.", "structures found by": "Three supercells of different shapes each had 106 Ru and 106 Al sites. In each, 6 random Ru atoms were replaced by F. Each cell was shaken and relaxed on the learned potential PET-MAD, and PBEsol then relaxed its atoms and its cell. The disorder is frozen in, and wasn't annealed. We didn't calculate whether the crystal would hold so much, or would hold it in this form, so a real film may instead have other defects, clusters or a second phase.", "our tests": "We compared about 680 of our results with about 3 defects for each 100 sites, in PBEsol, with the dilute limit by another method and program, which they needn't match exactly. In hosts with ample carriers, about 530 defects with no spin gave a median of 0.99 times that limit, with four fifths between 0.78 and 1.22 times, and all between 0.3 and 2.5. Another 70 weak scatterers, whose limit is under 5 µΩ·cm, gave 0.8 to 2.3 times, and 34 that were run with spin 0.2 to 1.9. In semimetals and other hosts with few carriers, 46 gave 0.1 to 3.3 times. That leaves out the cases that we call unresolved and ten whose guests lay in another place, and no larger amount was compared. The functionals share these errors, so their spread is no bound on them.", "lab check": "This method narrowly passed its lab check on crystals. r²SCAN (or PBEsol, for three with moments) was off by a factor of 1.32 on average, where our limit for passing is 1.35, against the measured residual resistivities of 21 crystals with 2 to 26% of vacancies or solutes. It gave 0.6 to 1.3 times the measured value, but 3.5 times for one nitride whose perfect crystal is unstable. It put in the right order all ten pairs that differ only in amount, and whose measured values differ by over 20%. None had interstitials or exchanged atoms, and none was of NiAl, TiN, Ru, Mo, Rh or Ir.", "doubts": ["Some of these results are doubtful; see the notes after them."], "results": {"r²SCAN": {"the residual resistivity, in µΩ·cm": 32.5, "the same from each cell alone, µΩ·cm": [29.9, 30.9, 36.7], "the same from η of 0.2 to 0.6 eV, µΩ·cm": 34.5, "the same for the perfect crystal, which should give zero, µΩ·cm": 0.2, "states at the Fermi level, per eV and atom": 0.73, "the perfect crystal's states there": 0.78}, "PBEsol": {"the residual resistivity, in µΩ·cm": 30.9, "the same from each cell alone, µΩ·cm": [28.4, 29.8, 34.4], "the same from η of 0.2 to 0.6 eV, µΩ·cm": 32.8, "the same for the perfect crystal, which should give zero, µΩ·cm": 0.2, "states at the Fermi level, per eV and atom": 0.77, "the perfect crystal's states there": 0.81}, "LDA": {"the residual resistivity, in µΩ·cm": 30.8, "the same from each cell alone, µΩ·cm": [28.3, 29.8, 34.2], "the same from η of 0.2 to 0.6 eV, µΩ·cm": 32.7, "the same for the perfect crystal, which should give zero, µΩ·cm": 0.2, "states at the Fermi level, per eV and atom": 0.77, "the perfect crystal's states there": 0.81}}, "the methods' range, as % of their mean": 5, "the resistivity over the number of defects for each 100 of all the sites, µΩ·cm": {"r²SCAN": 11, "PBEsol": 11, "LDA": 11}, "the relaxed cells, in PBEsol": {"density, g/cm³": 7.72, "the perfect crystal's density, g/cm³": 8.06, "swelling over the perfect crystal with as many sites, % by volume (unsure by 0.5 points or more)": 0.7, "the largest principal strain of any cell against the perfect crystal, at equal volumes, % (unsure by up to 2 points)": 0.1, "rms move of the atoms from their sites, Å": 0.16, "shortest and typical distance from an atom of the first element to the nearest of the second, Å": {"F–F": [2.3, 5.27], "F–Ru": [2.33, 2.48], "F–Al": [1.9, 1.98], "Ru–Ru": [2.84, 2.95], "Ru–Al": [2.5, 2.55], "Al–Al": [2.79, 2.93]}}, "the first cell": {"vectors, Å": [[-0.001, -11.923, 5.964], [2.982, -5.969, -11.944], [14.913, 2.984, 2.987]], "atoms, Å": [["F", 17.29, -5.94, -6.6], ["F", 5.9, -11.22, -6.82], ["F", 6.0, -11.28, 2.36], ["F", 5.97, -9.65, -5.15], ["F", 8.27, -6.05, -8.37], ["F", 14.9, -3.56, -3.6], ["Al", 4.35, -10.32, -7.56], ["Al", 4.49, -16.39, -4.5], ["Al", 4.5, -13.39, -4.47], ["Al", 4.47, -13.46, -1.48], ["Al", 4.41, -10.48, -4.44], ["Al", 4.43, -10.45, -1.47], ["Al", 4.43, -10.4, 1.46], ["Al", 4.47, -10.4, 4.5], ["Al", 4.49, -7.53, -7.44], ["Al", 4.46, -7.43, -4.43], ["Al", 4.47, -7.43, -1.48], ["Al", 4.47, -7.45, 1.46], ["Al", 4.5, -7.47, 4.47], ["Al", 4.5, -4.43, -7.45], ["Al", 4.47, -4.46, -4.45], ["Al", 4.49, -4.47, -1.49], ["Al", 4.52, -4.48, 1.45], ["Al", 7.53, -10.45, -7.48], ["Al", 4.45, -13.45, 1.48], ["Al", 4.49, -1.48, -1.5], ["Al", 4.48, -1.48, 1.42], ["Al", 7.45, -16.37, -4.51], ["Al", 7.44, -13.39, -4.49], ["Al", 7.48, -13.45, -1.48], ["Al", 7.54, -10.47, -4.43], ["Al", 7.52, -10.44, -1.48], ["Al", 7.52, -10.4, 1.45], ["Al", 7.49, -10.39, 4.53], ["Al", 7.38, -7.54, -7.37], ["Al", 7.47, -7.43, -4.43], ["Al", 7.49, -7.43, -1.49], ["Al", 7.48, -7.44, 1.46], ["Al", 7.48, -7.45, 4.5], ["Al", 10.46, -13.42, -4.48], ["Al", 7.44, -4.44, -7.44], ["Al", 7.48, -4.46, -4.46], ["Al", 7.47, -4.47, -1.5], ["Al", 7.45, -4.48, 1.49], ["Al", 7.48, -4.49, 4.47], ["Al", 7.51, -13.46, 1.47], ["Al", 7.47, -1.48, -1.49], ["Al", 7.45, -1.49, 1.49], ["Al", 10.49, -7.48, -7.45], ["Al", 10.43, -4.47, -10.44], ["Al", 10.47, -13.41, -1.47], ["Al", 10.45, -10.44, -4.46], ["Al", 10.43, -10.44, -1.5], ["Al", 10.45, -10.43, 1.5], ["Al", 10.45, -10.42, 4.5], ["Al", 10.48, -7.45, -4.45], ["Al", 10.45, -7.44, -1.51], ["Al", 10.44, -7.47, 1.51], ["Al", 10.44, -7.46, 4.47], ["Al", 13.43, -13.41, -4.46], ["Al", 10.49, -4.46, -7.43], ["Al", 10.47, -4.49, -4.48], ["Al", 10.45, -4.48, -1.48], ["Al", 10.44, -4.47, 1.5], ["Al", 10.45, -4.47, 4.47], ["Al", 10.45, -1.49, -4.48], ["Al", 10.44, -1.48, -1.45], ["Al", 10.44, -1.49, 1.49], ["Al", 13.42, -7.48, -7.48], ["Al", 10.45, 1.5, 1.5], ["Al", 13.41, -13.4, -1.5], ["Al", 13.44, -10.43, -4.47], ["Al", 13.43, -10.44, -1.48], ["Al", 13.41, -10.44, 1.5], ["Al", 13.42, -10.43, 4.5], ["Al", 13.41, -7.48, -4.47], ["Al", 13.43, -7.46, -1.46], ["Al", 13.43, -7.46, 1.49], ["Al", 13.42, -7.46, 4.47], ["Al", 13.43, -7.44, 7.48], ["Al", 13.41, -4.47, -7.48], ["Al", 13.38, -4.5, -4.48], ["Al", 13.41, -4.51, -1.44], ["Al", 13.42, -4.48, 1.5], ["Al", 13.41, -4.48, 4.47], ["Al", 16.39, -10.44, -4.48], ["Al", 13.4, -1.44, -4.49], ["Al", 13.42, -1.48, -1.47], ["Al", 13.4, -1.51, 1.49], ["Al", 13.39, -1.55, 4.45], ["Al", 13.41, 1.52, 1.49], ["Al", 16.4, -4.42, -7.51], ["Al", 16.42, -13.39, -1.51], ["Al", 16.41, -10.43, -1.49], ["Al", 16.41, -10.44, 1.51], ["Al", 1.48, -13.43, 1.5], ["Al", 16.38, -7.51, -4.48], ["Al", 16.4, -7.49, -1.44], ["Al", 1.5, -10.45, -1.49], ["Al", 1.49, -10.42, 1.48], ["Al", 1.48, -10.42, 4.48], ["Al", 16.44, -4.46, -4.48], ["Al", 16.42, -4.46, -1.43], ["Al", 1.5, -7.45, -1.49], ["Al", 1.5, -7.48, 1.47], ["Al", 4.46, -13.47, -7.5], ["Al", 16.43, -1.45, -4.49], ["Al", 1.49, -4.47, -4.46], ["Al", 1.51, -4.48, -1.5], ["Al", 1.5, -4.48, 1.44], ["Al", 1.5, -1.47, -1.49], ["Al", 4.51, -7.42, -10.51], ["Ru", 0.03, -6.01, 2.98], ["Ru", 2.99, -5.98, -11.93], ["Ru", 3.0, -14.88, -5.97], ["Ru", 3.0, -14.89, -3.0], ["Ru", 2.98, -11.91, -5.99], ["Ru", 2.99, -11.96, -2.97], ["Ru", 2.99, -11.94, 0.04], ["Ru", 2.96, -11.92, 2.98], ["Ru", 2.91, -8.94, -5.95], ["Ru", 3.01, -8.95, -2.98], ["Ru", 2.97, -8.94, -0.03], ["Ru", 3.01, -8.95, 2.99], ["Ru", 3.0, -5.93, -8.93], ["Ru", 3.04, -5.99, -5.97], ["Ru", 2.97, -5.95, -2.97], ["Ru", 2.99, -5.96, 0.0], ["Ru", 2.96, -5.93, 2.89], ["Ru", 2.96, -3.01, -5.96], ["Ru", 2.99, -2.96, -2.97], ["Ru", 2.97, -2.98, -0.01], ["Ru", 3.02, 0.02, -0.02], ["Ru", 5.96, -14.88, -5.98], ["Ru", 6.0, -14.92, -3.0], ["Ru", 5.97, -11.93, -2.92], ["Ru", 5.97, -11.93, -0.06], ["Ru", 6.01, -8.93, -9.02], ["Ru", 5.97, -8.96, -2.86], ["Ru", 5.97, -8.96, -0.01], ["Ru", 5.99, -8.86, 2.96], ["Ru", 5.97, -8.93, 5.98], ["Ru", 5.87, -6.0, -8.93], ["Ru", 5.97, -5.96, -5.96], ["Ru", 5.98, -5.97, -2.99], ["Ru", 5.98, -5.96, -0.01], ["Ru", 5.96, -6.0, 2.99], ["Ru", 5.97, -2.97, -5.93], ["Ru", 5.98, -2.97, -2.99], ["Ru", 5.99, -2.96, -0.01], ["Ru", 5.97, -3.0, 2.99], ["Ru", 5.97, 0.02, -0.01], ["Ru", 8.97, -14.88, -2.98], ["Ru", 8.97, -11.92, -5.96], ["Ru", 8.97, -11.96, -2.98], ["Ru", 8.95, -11.93, 0.03], ["Ru", 8.98, -11.92, 2.99], ["Ru", 8.98, -8.93, -5.98], ["Ru", 8.94, -8.94, -3.0], ["Ru", 8.98, -8.93, -0.02], ["Ru", 8.93, -8.96, 2.99], ["Ru", 8.97, -8.92, 5.99], ["Ru", 8.96, -5.99, -5.9], ["Ru", 8.98, -5.95, -2.99], ["Ru", 8.97, -5.96, 0.0], ["Ru", 8.96, -5.97, 2.98], ["Ru", 8.98, -3.02, -5.99], ["Ru", 8.97, -2.97, -2.97], ["Ru", 8.95, -2.99, 0.01], ["Ru", 8.94, -2.98, 2.97], ["Ru", 8.93, 0.01, 0.02], ["Ru", 11.92, -14.91, -2.99], ["Ru", 11.96, -11.92, -5.96], ["Ru", 11.94, -11.92, -2.98], ["Ru", 11.93, -11.91, -0.01], ["Ru", 11.93, -11.93, 3.0], ["Ru", 11.95, -8.97, -5.96], ["Ru", 11.95, -8.95, -2.97], ["Ru", 11.93, -8.95, 0.0], ["Ru", 11.94, -8.94, 2.99], ["Ru", 11.93, -8.93, 5.98], ["Ru", 11.93, -5.97, -8.96], ["Ru", 11.94, -5.99, -5.98], ["Ru", 11.97, -5.95, -2.96], ["Ru", 11.92, -5.98, 0.02], ["Ru", 11.92, -5.97, 2.98], ["Ru", 11.93, -5.97, 5.97], ["Ru", 11.98, -2.97, -5.94], ["Ru", 11.91, -2.97, -2.96], ["Ru", 11.93, -2.99, 0.0], ["Ru", 11.92, -3.0, 2.98], ["Ru", 11.93, 0.01, 0.02], ["Ru", 11.95, 0.0, 3.0], ["Ru", 14.91, -14.88, -2.98], ["Ru", 14.91, -11.91, -2.98], ["Ru", 14.92, -11.94, 0.01], ["Ru", 14.9, -11.93, 3.0], ["Ru", 14.92, -8.94, -5.98], ["Ru", 14.9, -8.95, -2.96], ["Ru", 14.91, -8.96, 0.02], ["Ru", 14.91, -8.94, 2.99], ["Ru", 14.91, -8.92, 5.97], ["Ru", 14.85, -5.95, -5.95], ["Ru", 14.94, -6.04, -2.98], ["Ru", 14.92, -5.96, 0.01], ["Ru", 14.91, -5.97, 2.98], ["Ru", 14.89, -5.98, 5.96], ["Ru", 14.94, -3.0, -6.05], ["Ru", 14.91, -2.98, 0.01], ["Ru", 14.91, -2.97, 3.0], ["Ru", 14.91, -0.01, 0.02], ["Ru", 14.91, 0.01, 2.91]]}, "notes_on_the_results": {"doubts": ["In the relaxation up to 6 of a cell's atoms on sites moved by over 0.6 Å, so many of its defects may have changed their form, and the name says only how they began."]}, "run_times": ["relaxations with the learned potential PET-MAD, and not DFT, 4 runs (212 atoms): 30 to 71 s each on 4 vCPUs (AMD EPYC, Intel Xeon).", "PBEsol relaxation, in VASP, 4 runs (212 atoms): 862 to 4,842 s each on 32 vCPUs (AMD EPYC).", "r²SCAN single point with optical matrix elements, in VASP, 6 runs (212 atoms): 1,491 to 3,495 s each on 32 vCPUs (AMD EPYC).", "PBEsol single point with optical matrix elements, in VASP, 6 runs (212 atoms): 1,278 to 2,162 s each on 32 vCPUs (AMD EPYC, Intel Xeon).", "LDA single point with optical matrix elements, in VASP, 6 runs (212 atoms): 1,109 to 2,357 s each on 32 vCPUs (AMD EPYC)."]}